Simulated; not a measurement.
{"formula": "LaIr2PdAl4", "space_group": "R-3m", "property": "plasma frequency and Fermi velocity", "method": {"name": "r²SCAN", "program": "The DFT code and BoltzTraP2 26.3.1", "known_error": "In our tests on 28 metals, its plasma frequencies missed the measured ones by 13% in the median and were mostly too high, most of all in the magnets Fe and FeSn, at 1.7 and 2.6 times the measured."}, "notes": ["BoltzTraP2 interpolated the bands from 438 irreducible k-points. The sums over the Fermi surface are at 300 K, without spin–orbit coupling. The plasma frequency is Drude's, unscreened. All electrons are taken to have one mean free path λ, which isn't calculated. Correlations that make electrons heavier are left out."], "structure": {"cell": {"a": 4.232, "c": 27.319}, "sites": [["La", "3a", 0, 0, 0], ["Ir", "6c", 0, 0, 0.2291], ["Pd", "3b", 0, 0, 0.5], ["Al", "6c", 0, 0, 0.1318], ["Al", "6c", 0, 0, 0.4081]], "relaxed_in": "r²SCAN", "starting_structure": "a calculated one from the Alexandria database"}, "values": {"plasma_frequency_eV": 4.22, "rms_fermi_velocity_1e5_m_per_s": 5.55, "resistivity_times_mean_free_path_1e-16_ohm_m2": 17.8, "lowest_plasma_frequency_eV": 2.65, "highest_plasma_frequency_eV": 4.82, "resistivity_times_mean_free_path_along_best_axis_1e-16_ohm_m2": 14.8, "resistivity_times_mean_free_path_along_worst_axis_1e-16_ohm_m2": 30.5}, "ground_state": {"method": "r²SCAN", "program": "dft", "energy_above_hull_meV_per_atom": 75, "magnetic_order": "none"}, "notes_on_the_results": {"notes": ["The plasma frequency is 4.82 eV in the ab plane and 2.65 along c, with a root mean square of 4.22. On their own k-mesh, these sums have 0.39 states per eV and atom at the Fermi level.", "The resistivity times λ is 14.8 × 10⁻¹⁶ Ω m² in the ab plane and 30.5 along c, with a harmonic mean of 17.8."]}, "run_times": {"this_property": ["r²SCAN single point with band energies (8 atoms, 392 k-points, bands at 66 k-points): 7 s on 4 vCPUs (AMD EPYC).", "r²SCAN single point with band energies, 4 runs (8 atoms, 392 k-points): from 7 s (bands at 169 k-points) to 15 s (bands at 438 k-points) on 16 vCPUs, summing to 37 s.", "BoltzTraP2, band interpolation and Boltzmann transport, 3 runs (8 atoms, 5 bands): from 5 s (66 irreducible k-points) to 7 s (438 irreducible k-points) on 4 vCPUs (Intel Xeon), summing to 19 s.", "Together these used 12 vCPU-minutes."]}}